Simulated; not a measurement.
{"formula": "CeVSb3", "space_group": "Pbcm", "property": "Mössbauer parameters", "of": {"nucleus": "121Sb"}, "method": {"name": "r²SCAN+rVV10", "program": "dft", "known_error": "In our tests its isomer shifts missed 16 measured ones by 0.5 mm/s on average, and its quadrupole couplings missed 83 measured ones of various elements, three of them Sb's, by 10% in the median."}, "notes": ["The parameters are for atoms at rest. Velocities are for the γ ray of 37.13 keV. The coupling is eQVzz, for the ground level's tabulated quadrupole moment Q of −543 mb (Stone, IAEA, INDC(NDS)-0833, 2021). A site's number counts its element's sites in the structure's order.", "The hyperfine field rests on the calculated magnetic order, leaves out its orbital and dipolar parts, and isn't given as a value. At Sb in Pd₂MnSb it was 15% too large (Phys. Rev. C 13, OSTI 7362589).", "The isomer shift is against InSb, from the density at the nucleus by a straight line that is fitted to the measured shifts of 16 sites. In our tests that line put InSb itself at +0.47 mm/s, and not at zero. How well it ranks similar crystals hasn't been tested.", "Spin–orbit coupling is left out, which can move the gradients at and beside Ce and Sb. In our tests it moved some heavy elements' by next to nothing, and Bi's in Bi₂Se₃ by over half.", "The gradients are those of the magnetic state, whose order, uneven filling of the orbitals or slight distortion can give a site a gradient or an asymmetry that the structure's symmetry forbids.", "A range runs over a site's atoms, which the magnetic state makes differ.", "The remaining notes are on the crystal's structure and ground state.", "r²SCAN leaves the 4f electron of trivalent Ce at the Fermi level, which can make an insulator a metal. A partly filled 4f shell has several states in r²SCAN, and a calculation can end in one that is up to 0.1 eV per atom above the lowest.", "r²SCAN+rVV10 can give a metal moments that are too large, or that the real one lacks, and can choose the wrong order."], "caution": "The crystal's structure or ground state is in some doubt; see the notes after the results.", "structure": {"cell": {"a": 13.117, "b": 6.287, "c": 6.096}, "sites": [["Ce", "4d", 0.1907, 0.0012, 0.25], ["V", "4c", 0.5981, 0.25, 0], ["Sb", "4c", 0.9985, 0.25, 0], ["Sb", "4d", 0.278, 0.4894, 0.25], ["Sb", "4d", 0.4362, 0.1064, 0.25]], "relaxed_in": "r²SCAN+rVV10", "starting_structure": "a calculated one from the Open Quantum Materials Database"}, "values": {"sites": {"Sb1": {"isomer_shift_mm_per_s": -0.92, "quadrupole_coupling_mm_per_s": 16.64, "Vzz_1e21_V_per_m2": -37.9, "asymmetry": 0.04, "Vzz_axis": "along a", "contact_hyperfine_field_T": null}, "Sb2": {"isomer_shift_mm_per_s": 0.64, "quadrupole_coupling_mm_per_s": -10.66, "Vzz_1e21_V_per_m2": 24.3, "asymmetry": {"from": 0.06, "to": 0.07}, "Vzz_axis": "at 90° to its shortest bond (to V)", "contact_hyperfine_field_T": null}, "Sb3": {"isomer_shift_mm_per_s": -0.07, "quadrupole_coupling_mm_per_s": -9.06, "Vzz_1e21_V_per_m2": 20.7, "asymmetry": {"from": 0.74, "to": 0.77}, "contact_hyperfine_field_T": null}}, "mean_isomer_shift_mm_per_s": -0.12}, "ground_state": {"method": "r²SCAN+rVV10", "program": "dft", "energy_above_hull_meV_per_atom": 0, "magnetic_order": "ferrimagnetic", "kind_of_order_is_decided_in_this_method": false}, "notes_on_the_results": {"notes": ["At Sb1 the calculation gives a contact hyperfine field of −3.6 to −0.8 T, counted as positive along the crystal's net spin moment.", "At Sb2 the calculation gives a contact hyperfine field of −4.9 to −0.3 T, counted as positive along the crystal's net spin moment.", "At Sb3 the calculation gives a contact hyperfine field of −2.2 to +1.6 T, counted as positive along the crystal's net spin moment.", "By Löwdin's projections, Sb1's valence shell holds 1.64 s and 3.38 p electrons, of which the p orbital along the axis of Vzz holds 1.37 electrons, and the two across it 1.01 each on average; Sb2's valence shell holds 1.59 s and 3.67 p electrons, of which the p orbital along the axis of Vzz holds 1.09 electrons, and the two across it 1.29 each on average; Sb3's valence shell holds 1.66 s and 3.52 p electrons, of which the p orbital along the axis of Vzz holds 1.04 electrons, and the two across it 1.24 each on average. These counts move charge from anions to cations, so they compare only between sites with like neighbours, and to about 0.03 electron. In our tests such counts followed large changes of a gradient, but not always those of about 10%. In a few test crystals an s electron was worth about −19 mm/s of shift, and a p electron +1.", "The remaining notes are on the crystal's structure and ground state.", "The magnetic order is undecided, since the lowest states are too close to rank with confidence."]}, "run_times": {"this_property": ["r²SCAN+rVV10 single point with electric field gradients, with its SCF unconverged, 2 runs (20 atoms, spin-polarised): 37 min (180 k-points) and 2.1 h (360 k-points) on 16 vCPUs (AMD EPYC).", "r²SCAN+rVV10 single point with electric field gradients (20 atoms, 360 k-points, spin-polarised): 2.2 h on 16 vCPUs (AMD EPYC).", "r²SCAN+rVV10 single point with electric field gradients (20 atoms, 180 k-points, spin-polarised): 23 min on 32 vCPUs (Intel Xeon).", "r²SCAN+rVV10 single point, with its SCF unconverged (20 atoms, 180 k-points, spin-polarised): 37 min on 16 vCPUs (AMD EPYC).", "r²SCAN+rVV10 single point (20 atoms, 180 k-points, spin-polarised): 25 min on 32 vCPUs (AMD EPYC).", "Together these used 114 vCPU-hours."]}}